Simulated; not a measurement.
{"material": "amorphous Hf₀.₉La₀.₁O₁.₆₇N₀.₁₉ on 3C-SiC", "family": "amorphous insulators on silicon, germanium and other cubic channels", "design": {"channel": "3C-SiC", "host": "Hf", "guest": "La", "share": 0.1, "nitrogen": 0.1}, "what": "one cell of amorphous Hf₀.₉La₀.₁O₁.₆₇N₀.₁₉", "formula": "Hf32La3N7O58", "method": "Quenched from the melt with the learned potential PET-MAD, which also gave the vibrations, and relaxed with its cell in r²SCAN (our DFT code). The gap with vibrations is from one snapshot, so its difference from the gap at rest is noisy. A gap is at Γ. It passes over one filled level for every 20 anions, and up to as many empty ones that are spread over fewer than ten atoms. The optical permittivity is from r²SCAN in VASP.", "check_against_measurements": {"summary": "This method failed its check, against internal photoemission from one group on 12 channels and photoemission from seven groups on silicon. Between channels, a change in the insulator's conduction edge over the channel's valence edge was 0.68 eV off (root mean square), where 0.5 was allowed and predicting no change gives 0.70. A change of insulator was 0.69 eV off for electrons, against 0.64, and 0.87 for holes, against 0.92. Without silica, both were about twice as far off as predicting no change. Against internal photoemission, the conduction edges of insulators other than silica lay 0.5 eV too low on silicon, on average, and 0.5 eV too high on germanium. Barriers for holes were 0.7 eV too high on average, and Al₂O₃'s and HfO₂'s on silicon 0.9 to 2.3 eV too high. Nine of the alloy channels weren't compared, SiGe among them. The channel's gap, which the barrier for electrons subtracts, is unchecked, as are the density, the permittivity and the bonds.", "properties": {}}, "caveats": ["By our own rule, a cell is partly crystallised if its cations' strongest Bragg peak is over half a perfect crystal's. Glassy ones have 0.15 to 0.4 of it, and some lie between.", "The hybrid's gaps of these glasses can miss those of real films by about 2 eV either way. Silica's is 9.9 eV against a measured 8.9 (Afanas'ev and Stesmans, 2000)."], "quench_ps": 13.8, "partly_crystallised": false, "density_g_cm3": 8.72, "optical_permittivity_zz": 4.44, "gap_ev": {"r2scan": 4.213, "hse06": 5.151, "dielectric_dependent_pbe0": 5.686, "dielectric_dependent_pbe0_with_vibrations": 5.435}, "cations": {"Hf": {"anions_around": 6.188, "median_bond_angstrom": 2.112}, "La": {"anions_around": 7.667, "median_bond_angstrom": 2.533}}, "largest_force_left_ev_angstrom": 0.052, "structure_from_learned_potential": {"lattice_angstrom": [[11.101, 0.0, 0.0], [0.0, 11.101, 0.0], [0.0, 0.0, 11.101]], "sites_fractional": [["O", 0.3375, 0.2364, 0.8687], ["Hf", 0.3391, 0.5719, 0.5486], ["Hf", 0.6057, 0.7868, 0.6526], ["Hf", 0.4743, 0.8724, 0.9034], ["O", 0.2753, 0.6765, 0.0867], ["O", 0.2052, 0.4977, 0.2162], ["O", 0.4433, 0.8555, 0.717], ["Hf", 0.056, 0.3315, 0.5096], ["Hf", 0.1639, 0.0749, 0.1819], ["La", 0.1663, 0.4796, 0.7745], ["O", 0.553, 0.7473, 0.9972], ["O", 0.8129, 0.7945, 0.0053], ["Hf", 0.7857, 0.4895, 0.6836], ["Hf", 0.3568, 0.3241, 0.0196], ["O", 0.5836, 0.0077, 0.3263], ["O", 0.3503, 0.1408, 0.6463], ["O", 0.0898, 0.7403, 0.9624], ["O", 0.5818, 0.3294, 0.3038], ["Hf", 0.9495, 0.8178, 0.2823], ["N", 0.6475, 0.3913, 0.5964], ["Hf", 0.724, 0.0244, 0.4324], ["Hf", 0.721, 0.3269, 0.4362], ["O", 0.5425, 0.3643, 0.9782], ["O", 0.5649, 0.0213, 0.9105], ["N", 0.313, 0.0432, 0.3046], ["O", 0.4314, 0.2393, 0.4654], ["O", 0.4789, 0.1812, 0.0978], ["La", 0.9207, 0.7186, 0.8302], ["O", 0.0598, 0.2091, 0.8653], ["Hf", 0.8925, 0.5363, 0.2588], ["N", 0.402, 0.5132, 0.3867], ["O", 0.0337, 0.8686, 0.4411], ["Hf", 0.0536, 0.662, 0.5319], ["O", 0.4815, 0.6807, 0.5612], ["O", 0.5602, 0.6005, 0.1981], ["O", 0.7833, 0.1175, 0.8577], ["O", 0.8763, 0.3149, 0.5677], ["Hf", 0.2147, 0.8404, 0.0427], ["O", 0.2444, 0.2446, 0.1448], ["O", 0.9998, 0.6643, 0.1765], ["N", 0.7554, 0.2784, 0.0708], ["O", 0.0186, 0.1733, 0.2111], ["Hf", 0.3746, 0.6042, 0.221], ["O", 0.2196, 0.7034, 0.4616], ["O", 0.0643, 0.8002, 0.6588], ["O", 0.387, 0.7699, 0.2978], ["Hf", 0.0109, 0.0475, 0.9045], ["O", 0.7757, 0.5559, 0.8546], ["O", 0.4246, 0.4261, 0.1608], ["Hf", 0.2462, 0.8578, 0.3631], ["O", 0.2116, 0.2864, 0.3873], ["N", 0.1282, 0.8875, 0.2164], ["Hf", 0.0209, 0.9767, 0.589], ["O", 0.3797, 0.429, 0.657], ["O", 0.9096, 0.9282, 0.816], ["O", 0.2407, 0.4561, 0.9716], ["O", 0.9365, 0.6637, 0.398], ["O", 0.1502, 0.3064, 0.668], ["O", 0.6712, 0.8665, 0.5104], ["Hf", 0.7676, 0.2011, 0.6925], ["O", 0.2559, 0.6612, 0.6995], ["O", 0.0086, 0.524, 0.9119], ["O", 0.2561, 0.9405, 0.5327], ["O", 0.3906, 0.9196, 0.0747], ["O", 0.7851, 0.1837, 0.3415], ["Hf", 0.4733, 0.0296, 0.1923], ["Hf", 0.2579, 0.84, 0.6986], ["Hf", 0.8259, 0.1294, 0.1715], ["Hf", 0.115, 0.5754, 0.0598], ["N", 0.7671, 0.5222, 0.1005], ["Hf", 0.4942, 0.2901, 0.636], ["La", 0.6232, 0.6566, 0.4014], ["O", 0.9555, 0.567, 0.6601], ["Hf", 0.856, 0.4255, 0.9651], ["O", 0.1606, 0.022, 0.0087], ["Hf", 0.7513, 0.9519, 0.9337], ["O", 0.1464, 0.4977, 0.5404], ["O", 0.658, 0.163, 0.5414], ["Hf", 0.6206, 0.1936, 0.9589], ["O", 0.7178, 0.6488, 0.6248], ["O", 0.746, 0.4919, 0.3628], ["Hf", 0.3931, 0.3481, 0.3272], ["N", 0.9828, 0.4037, 0.3572], ["O", 0.8475, 0.9674, 0.2988], ["O", 0.1354, 0.0039, 0.7445], ["O", 0.991, 0.4302, 0.1136], ["O", 0.8255, 0.3432, 0.7991], ["O", 0.2886, 0.8593, 0.8751], ["Hf", 0.6197, 0.4105, 0.1411], ["O", 0.6816, 0.0414, 0.0936], ["O", 0.909, 0.0225, 0.0468], ["O", 0.7724, 0.7302, 0.2519], ["Hf", 0.1016, 0.3467, 0.2331], ["Hf", 0.2827, 0.1239, 0.4771], ["Hf", 0.2136, 0.1732, 0.7636], ["O", 0.6697, 0.844, 0.8077], ["O", 0.0987, 0.1306, 0.5191], ["O", 0.8587, 0.0496, 0.5924], ["O", 0.5962, 0.2232, 0.7728], ["Hf", 0.6956, 0.6907, 0.0915]]}, "structure_after_r2scan": {"lattice_angstrom": [[10.647, 0.02, -0.07], [0.02, 11.291, -0.02], [-0.07, -0.02, 11.333]], "sites_fractional": [["O", 0.3365, 0.2316, 0.8721], ["Hf", 0.3469, 0.5729, 0.5485], ["Hf", 0.6126, 0.7936, 0.6521], ["Hf", 0.4742, 0.8722, 0.8967], ["O", 0.2721, 0.6764, 0.0898], ["O", 0.196, 0.4965, 0.2203], ["O", 0.4419, 0.8591, 0.7131], ["Hf", 0.0694, 0.3312, 0.5088], ["Hf", 0.1533, 0.0683, 0.1773], ["La", 0.1694, 0.4825, 0.7758], ["O", 0.5441, 0.7367, 0.9782], ["O", 0.8072, 0.7944, 0.0075], ["Hf", 0.7821, 0.4919, 0.7], ["Hf", 0.3455, 0.3194, 0.0223], ["O", 0.5701, 0.0131, 0.3361], ["O", 0.3602, 0.1452, 0.6413], ["O", 0.0859, 0.7316, 0.9597], ["O", 0.5991, 0.3384, 0.3074], ["Hf", 0.9445, 0.8195, 0.2765], ["N", 0.6705, 0.3839, 0.5928], ["Hf", 0.7164, 0.0313, 0.4418], ["Hf", 0.7619, 0.3462, 0.4313], ["O", 0.5338, 0.363, 0.9803], ["O", 0.5616, 0.0251, 0.9161], ["N", 0.3039, 0.0392, 0.2991], ["O", 0.4442, 0.2353, 0.4613], ["O", 0.4745, 0.1814, 0.0987], ["La", 0.9102, 0.72, 0.8288], ["O", 0.0612, 0.2106, 0.8548], ["Hf", 0.8862, 0.5432, 0.2613], ["N", 0.4131, 0.5203, 0.3894], ["O", 0.043, 0.8814, 0.4244], ["Hf", 0.0539, 0.6595, 0.5345], ["O", 0.4925, 0.6836, 0.563], ["O", 0.5504, 0.5995, 0.1827], ["O", 0.7919, 0.1161, 0.8588], ["O", 0.8962, 0.296, 0.5714], ["Hf", 0.2112, 0.837, 0.0384], ["O", 0.2215, 0.2393, 0.1335], ["O", 0.9966, 0.6629, 0.176], ["N", 0.7507, 0.2699, 0.0729], ["O", 0.0097, 0.17, 0.2258], ["Hf", 0.3653, 0.5985, 0.2221], ["O", 0.2212, 0.7083, 0.466], ["O", 0.0542, 0.8054, 0.6468], ["O", 0.3885, 0.7619, 0.3007], ["Hf", 0.0058, 0.0554, 0.9024], ["O", 0.7609, 0.5527, 0.8745], ["O", 0.4158, 0.4151, 0.1692], ["Hf", 0.2429, 0.8601, 0.3598], ["O", 0.2176, 0.2913, 0.3822], ["N", 0.1239, 0.8821, 0.2067], ["Hf", 0.0342, 0.9804, 0.5731], ["O", 0.3924, 0.4305, 0.6482], ["O", 0.9112, 0.9218, 0.8343], ["O", 0.2421, 0.4591, 0.9725], ["O", 0.9399, 0.6731, 0.396], ["O", 0.1571, 0.3139, 0.668], ["O", 0.6801, 0.8648, 0.5088], ["Hf", 0.7784, 0.2013, 0.6929], ["O", 0.2489, 0.6615, 0.6939], ["O", 0.0044, 0.5212, 0.9126], ["O", 0.2582, 0.944, 0.5296], ["O", 0.3942, 0.9145, 0.0713], ["O", 0.7789, 0.1833, 0.3519], ["Hf", 0.4846, 0.0274, 0.1809], ["Hf", 0.2539, 0.8396, 0.696], ["Hf", 0.8195, 0.124, 0.1836], ["Hf", 0.1105, 0.5741, 0.0593], ["N", 0.7658, 0.512, 0.1083], ["Hf", 0.5057, 0.2855, 0.63], ["La", 0.6092, 0.6825, 0.3815], ["O", 0.9593, 0.5601, 0.665], ["Hf", 0.8553, 0.4209, 0.9697], ["O", 0.1586, 0.0175, 0.0058], ["Hf", 0.7516, 0.9532, 0.9424], ["O", 0.1508, 0.4988, 0.5337], ["O", 0.65, 0.1464, 0.5668], ["Hf", 0.6145, 0.1971, 0.9524], ["O", 0.7308, 0.6601, 0.6619], ["O", 0.7407, 0.5154, 0.3725], ["Hf", 0.4085, 0.3551, 0.3375], ["N", 0.9597, 0.3942, 0.3591], ["O", 0.8382, 0.9673, 0.3009], ["O", 0.137, 0.0065, 0.7363], ["O", 0.9908, 0.4269, 0.1135], ["O", 0.8294, 0.3465, 0.8032], ["O", 0.2822, 0.8523, 0.8701], ["Hf", 0.6173, 0.4013, 0.1414], ["O", 0.6722, 0.0278, 0.108], ["O", 0.9093, 0.033, 0.0515], ["O", 0.7657, 0.7279, 0.2357], ["Hf", 0.095, 0.3417, 0.2342], ["Hf", 0.2954, 0.1206, 0.469], ["Hf", 0.2175, 0.1742, 0.7546], ["O", 0.6665, 0.854, 0.8113], ["O", 0.1109, 0.1392, 0.518], ["O", 0.8682, 0.049, 0.5943], ["O", 0.6005, 0.234, 0.7764], ["Hf", 0.689, 0.6759, 0.0741]]}, "run_times": ["r²SCAN and HSE06 on the channel's crystal in our DFT code (8 atoms): 9 s on 16 vCPUs (AMD EPYC).", "melt, quench and vibrations of the glass with PET-MAD, 6 runs (100 atoms): 1,601 to 2,308 s each on 4 vCPUs (AMD EPYC).", "r²SCAN relaxation of the glass in our DFT code, 6 runs (100 atoms): 247 to 992 s each on 16 vCPUs (Intel Xeon).", "levels of the glass in our DFT code, once with HSE06 and twice with dielectric-dependent PBE0, 6 runs (100 atoms): 444 to 2,434 s each on 16 vCPUs (AMD EPYC, Intel Xeon).", "melt and quench of the insulator on the channel with PET-MAD, 10 runs (229 atoms): 585 to 1,123 s each on 16 vCPUs (AMD EPYC, Intel Xeon).", "r²SCAN relaxation of the stack in our DFT code, 10 runs (229 atoms): 126 to 320 s each on 16 vCPUs (AMD EPYC, Intel Xeon)."]}